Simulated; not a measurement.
{"formula": "SrPd2B2C", "space_group": "I4/mmm", "property": "plasma frequency and Fermi velocity", "method": {"name": "r²SCAN", "program": "The DFT code and BoltzTraP2 26.3.1", "known_error": "In our tests on 28 metals, its plasma frequencies missed the measured ones by 13% in the median and were mostly too high, most of all in the magnets Fe and FeSn, at 1.7 and 2.6 times the measured."}, "notes": ["BoltzTraP2 interpolated the bands from 264 irreducible k-points. The sums over the Fermi surface are at 300 K, without spin–orbit coupling. The plasma frequency is Drude's, unscreened. All electrons are taken to have one mean free path λ, which isn't calculated. Correlations that make electrons heavier are left out."], "values": {"plasma_frequency_eV": 3.78, "rms_fermi_velocity_1e5_m_per_s": 5.36, "resistivity_times_mean_free_path_1e-16_ohm_m2": 21.2, "lowest_plasma_frequency_eV": 3.66, "highest_plasma_frequency_eV": 3.83, "resistivity_times_mean_free_path_along_best_axis_1e-16_ohm_m2": 19.2, "resistivity_times_mean_free_path_along_worst_axis_1e-16_ohm_m2": 26.7}, "structure": {"cell": {"a": 3.947, "c": 10.332}, "sites": [["Sr", "2a", 0, 0, 0], ["Pd", "4d", 0, 0.5, 0.25], ["B", "4e", 0, 0, 0.3585], ["C", "2b", 0, 0, 0.5]], "relaxed_in": "r²SCAN", "starting_structure": "a calculated one from the Alexandria database"}, "ground_state": {"method": "r²SCAN", "program": "dft", "energy_above_hull_meV_per_atom": 49, "magnetic_order": "none"}, "notes_on_the_results": {"notes": ["The plasma frequency is 3.83 eV in the ab plane and 3.66 along c, with a root mean square of 3.78. On their own k-mesh, these sums have 0.26 states per eV and atom at the Fermi level.", "The resistivity times λ is 19.2 × 10⁻¹⁶ Ω m² in the ab plane and 26.7 along c, with a harmonic mean of 21.2."]}, "run_times": {"this_property": ["r²SCAN single point with band energies, 3 runs (6 atoms, 576 k-points): from 10 s (bands at 89 k-points) to 19 s (bands at 320 k-points) on 4 vCPUs (AMD EPYC), summing to 42 s.", "BoltzTraP2, band interpolation and Boltzmann transport, 2 runs (6 atoms, 3 bands): 8 s (89 irreducible k-points) and 9 s (264 irreducible k-points) on 4 vCPUs.", "Together these used 3.9 vCPU-minutes."]}}